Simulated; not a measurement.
{"series": "Selective deposition: WF₆ [tungsten hexafluoride] on each surface", "what_changes": "the surface", "about": "These values are gathered from the members' own records, and the series may have further members that aren't given here. A pair of members is compared in the methods that have both. The methods disagree on it if two put it in opposite orders, each by more than any stated margin, and it's otherwise too close to tell if one is within that margin. Signs are counted likewise. A percentage is null where the mean size is within the margin. Agreement between methods doesn't show that they're right.", "quantities": [{"quantity": "the whole molecule's adsorption energy, in eV", "methods_and_checks": ["Plane-wave PAW DFT on slabs in the DFT code. Learned potentials proposed the structures, r²SCAN+rVV10 converged them, and any other method is a single point on those. Energies have no zero-point terms. The fastest of the searched reactions is taken for each member, by transition-state theory at 250 °C and 10 Pa, so its sort can change along the series. No rate can exceed the gas's collisions with a site. A star marks what is bound to the surface, and an amorphous face is one small patch, whose sites may not be typical. A product can fall back until its by-product leaves, or until a further step uses it up, which is assumed to take a second. An H atom that splits off an arriving molecule on a metal is assumed not to return. This method's transition states missed our check against measurements: r²SCAN+rVV10 put 18 of 19, mostly of small molecules on silicon and metals, lower against the gas than experiments do, and was off by 0.38 eV on average (76% of their mean size, or 3.7 decades in a rate at 250 °C), and rev-vdW-DF2 by 0.30 eV (59%). A second check judged r²SCAN+rVV10's mean errors by pass marks that we fixed beforehand. Its measurements are mostly of small molecules, and its desorptions mostly of weakly bound ones, near 200 K. The 55 free-energy barriers to desorption from metals were 22% off, mostly too high, which passes, but is no better than guessing one value for all (rev-vdW-DF2 was 30% off, mostly too low, and misses). Without Au and Ag r²SCAN+rVV10's error is 32%, which would miss. The 31 on bare oxides and graphite were 18% off, which passes (rev-vdW-DF2 was 29% off, and misses). The 20 prefactors of desorption were 1.5 decades off, mostly too high, which only just passes, but is no better than guessing one value for all. The 16 free-energy barriers to a first reaction on metals were 26% off, mostly too low, which misses (rev-vdW-DF2 was 26% off, mostly too low, and misses). The 14 free-energy barriers to a layer's decomposition on metals were 51% off, mostly too high, which misses, and is no better than guessing one value for all (rev-vdW-DF2 was 50% off, and misses). The worst was four times too high, in a perfect layer that left its fragments no free site, and 3 more layers gave no value. The 10 chances that a precursor reacts at a collision were 4.2 decades off, too high in 8, which misses, and is no better than guessing one value for all (rev-vdW-DF2 was 4.0 decades off, too high in 8, and misses). About half of those references are our estimates from the dose that saturates a face, whereas the calculation is for its best site. The 12 chances that H₂ or CH₄ reacts at a collision with a metal were 1.6 decades off, too high in 12, which passes (rev-vdW-DF2 was 1.0 decades off, too high in 10, and passes). The 43 full layers' densities were 27% off, which misses. On metals the outcome was right for 42 of 43 molecules that react on heating, and 18 of 27 that leave whole, which misses. Another 5 of its slowest cases hadn't ended. No rate was checked for a precursor of Mo, Ru or Hf, on a native oxide, or for any precursor on a layer. These are calculated steps on ideal slabs, and no forecast of whether or where a film grows, even where the methods agree. A rule that we built on such steps called 22 of 50 published cases of selective deposition rightly (44%), where always saying “no selectivity” gets 25."], "members": [{"member": "Cu₂O(100) with 5.6 bridging OH per nm² (a model of copper's native oxide)", "r²SCAN+rVV10": -0.84, "rev-vdW-DF2": -0.45, "HSE06-D3(BJ)": -0.69}, {"member": "TiN(111), with a full layer of O in the places of the next N, and H on one O in three", "note": "The bound molecule is an ion, with a Bader charge of -0.5 e and no bond to the face. Its periodic images repel it, so a lone one would bind more strongly. Our oxidised TiN ends in a closed, ordered layer, in which each O is bonded to three Ti, with no terminal OH or open Ti. In r²SCAN+rVV10 at 250 °C, eight inhibitors reacted 3 to 26 decades more slowly on it than on our amorphous TiO₂, so a real, disordered oxide on TiN may be far more reactive.", "r²SCAN+rVV10": -0.97, "rev-vdW-DF2": -0.76, "optB88-vdW": -0.92}, {"member": "a disordered RuO₂ layer on Ru(0001), with 3.8 OH per nm² (a model of ruthenium's native oxide)", "note": "The face has rearranged under the bound molecule, in that 1 of its Ru–O bonds parted. The binding includes that, and no barrier to it was searched for.", "r²SCAN+rVV10": -1.34, "rev-vdW-DF2": -0.82, "optB88-vdW": -1.01}, {"member": "amorphous Al₂O₃ with 7.2 OH per nm²", "note": "2 of the face's protons moved to, or well towards, another atom under the bound molecule. The binding includes that, and no barrier to it was searched for.", "r²SCAN+rVV10": -1.97, "rev-vdW-DF2": -1.42, "optB88-vdW": -1.66, "HSE06-D3(BJ)": -1.86, "ωB97M-V": -2.02}, {"member": "amorphous SiO₂ with 4.1 OH per nm²", "r²SCAN+rVV10": -0.57, "rev-vdW-DF2": -0.43, "optB88-vdW": -0.65, "ωB97M-V": -0.55}, {"member": "amorphous Si₃N₄ with 4.3 NH₂ and 4.3 NH per nm²", "note": "The bound molecule has a bond far longer than in the gas (W–F, by 23%), so it's only loosely called whole.", "r²SCAN+rVV10": -1.37, "rev-vdW-DF2": -1.05, "optB88-vdW": -1.21, "HSE06-D3(BJ)": -1.27, "ωB97M-V": -1.33}, {"member": "bare Co(0001)", "r²SCAN+rVV10": -0.83, "rev-vdW-DF2": -0.18, "optB88-vdW": -0.32}, {"member": "bare Ru(0001)", "r²SCAN+rVV10": -1.29, "rev-vdW-DF2": -0.62, "optB88-vdW": -0.73}, {"member": "bare TiN(100)", "r²SCAN+rVV10": -3.66, "rev-vdW-DF2": -2.94, "optB88-vdW": -3.18}, {"member": "bare W(110)", "note": "The search for poses also met a reacted state (WF₆ → WF₄* + F* + F*) at about -4.1 eV in r²SCAN+rVV10, below the bound molecule and every product on the surface that is given. No path to it is given, so the molecule may be held more firmly than these values and rates suggest.", "r²SCAN+rVV10": -2.19, "rev-vdW-DF2": -1.66, "optB88-vdW": -1.75}, {"member": "methylated amorphous SiO₂ (a model of SiOCH), with 2.8 Si–CH₃ and 1.4 OH per nm²", "r²SCAN+rVV10": -0.52, "rev-vdW-DF2": -0.38, "optB88-vdW": -0.62, "HSE06-D3(BJ)": -0.57, "ωB97M-V": -0.49}]}, {"quantity": "the energy of the fastest reaction's top, from the reactants, in eV"}, {"quantity": "the fastest reaction's barrier from the bound molecule, in eV", "methods_and_checks": ["Plane-wave PAW DFT on slabs in the DFT code. Learned potentials proposed the structures, r²SCAN+rVV10 converged them, and any other method is a single point on those. Energies have no zero-point terms. The fastest of the searched reactions is taken for each member, by transition-state theory at 250 °C and 10 Pa, so its sort can change along the series. No rate can exceed the gas's collisions with a site. A star marks what is bound to the surface, and an amorphous face is one small patch, whose sites may not be typical. A product can fall back until its by-product leaves, or until a further step uses it up, which is assumed to take a second. An H atom that splits off an arriving molecule on a metal is assumed not to return. This method's transition states missed our check against measurements: r²SCAN+rVV10 put 18 of 19, mostly of small molecules on silicon and metals, lower against the gas than experiments do, and was off by 0.38 eV on average (76% of their mean size, or 3.7 decades in a rate at 250 °C), and rev-vdW-DF2 by 0.30 eV (59%). A second check judged r²SCAN+rVV10's mean errors by pass marks that we fixed beforehand. Its measurements are mostly of small molecules, and its desorptions mostly of weakly bound ones, near 200 K. The 55 free-energy barriers to desorption from metals were 22% off, mostly too high, which passes, but is no better than guessing one value for all (rev-vdW-DF2 was 30% off, mostly too low, and misses). Without Au and Ag r²SCAN+rVV10's error is 32%, which would miss. The 31 on bare oxides and graphite were 18% off, which passes (rev-vdW-DF2 was 29% off, and misses). The 20 prefactors of desorption were 1.5 decades off, mostly too high, which only just passes, but is no better than guessing one value for all. The 16 free-energy barriers to a first reaction on metals were 26% off, mostly too low, which misses (rev-vdW-DF2 was 26% off, mostly too low, and misses). The 14 free-energy barriers to a layer's decomposition on metals were 51% off, mostly too high, which misses, and is no better than guessing one value for all (rev-vdW-DF2 was 50% off, and misses). The worst was four times too high, in a perfect layer that left its fragments no free site, and 3 more layers gave no value. The 10 chances that a precursor reacts at a collision were 4.2 decades off, too high in 8, which misses, and is no better than guessing one value for all (rev-vdW-DF2 was 4.0 decades off, too high in 8, and misses). About half of those references are our estimates from the dose that saturates a face, whereas the calculation is for its best site. The 12 chances that H₂ or CH₄ reacts at a collision with a metal were 1.6 decades off, too high in 12, which passes (rev-vdW-DF2 was 1.0 decades off, too high in 10, and passes). The 43 full layers' densities were 27% off, which misses. On metals the outcome was right for 42 of 43 molecules that react on heating, and 18 of 27 that leave whole, which misses. Another 5 of its slowest cases hadn't ended. No rate was checked for a precursor of Mo, Ru or Hf, on a native oxide, or for any precursor on a layer. These are calculated steps on ideal slabs, and no forecast of whether or where a film grows, even where the methods agree. A rule that we built on such steps called 22 of 50 published cases of selective deposition rightly (44%), where always saying “no selectivity” gets 25."], "members": [{"member": "Cu₂O(100) with 5.6 bridging OH per nm² (a model of copper's native oxide)", "note": "O–H* + WF₆ → O–WF₅* + HF.", "rev-vdW-DF2": 0.59, "HSE06-D3(BJ)": 0.77}, {"member": "TiN(111), with a full layer of O in the places of the next N, and H on one O in three", "note": "O–H* + WF₆ → O–WF₅* + HF. The bound molecule is an ion, with a Bader charge of -0.5 e and no bond to the face. Its periodic images repel it, so a lone one would bind more strongly. Our oxidised TiN ends in a closed, ordered layer, in which each O is bonded to three Ti, with no terminal OH or open Ti. In r²SCAN+rVV10 at 250 °C, eight inhibitors reacted 3 to 26 decades more slowly on it than on our amorphous TiO₂, so a real, disordered oxide on TiN may be far more reactive.", "rev-vdW-DF2": 0.8, "optB88-vdW": 0.75}, {"member": "a disordered RuO₂ layer on Ru(0001), with 3.8 OH per nm² (a model of ruthenium's native oxide)", "note": "WF₆ → WF₅* + F*, with further changes of bonds, and then HF leaves to the gas, taking the face's H with it. Bonds other than its own changed too, and the energies include that. Its by-product was taken away and the rest relaxed. A short scan of any bond that held it met nothing harder than the reaction itself, but no saddle was searched for, so the rate is an upper limit. The face has rearranged under the bound molecule, in that 1 of its Ru–O bonds parted. The binding includes that, and no barrier to it was searched for.", "r²SCAN+rVV10": 0.72, "rev-vdW-DF2": 0.5, "optB88-vdW": 0.53}, {"member": "amorphous Al₂O₃ with 7.2 OH per nm²", "note": "O–H* + WF₆ → O–WF₅* + HF. Its top is the highest structure on the lowest way through all that DFT's search calculated, and may be no true saddle. Another reaction is quicker, but mostly turns back (WF₆ → WF₅* + F*). 2 of the face's protons moved to, or well towards, another atom under the bound molecule. The binding includes that, and no barrier to it was searched for.", "r²SCAN+rVV10": 1.33, "rev-vdW-DF2": 1.09, "optB88-vdW": 1.16, "HSE06-D3(BJ)": 1.29, "ωB97M-V": 1.48}, {"member": "amorphous SiO₂ with 4.1 OH per nm²", "note": "O–H* + WF₆ → O–WF₅* + HF.", "r²SCAN+rVV10": 0.52, "optB88-vdW": 0.76, "HSE06-D3(BJ)": 0.72, "ωB97M-V": 0.64}, {"member": "amorphous Si₃N₄ with 4.3 NH₂ and 4.3 NH per nm²", "note": "N–H* + WF₆ → N–WF₅* + HF. Its saddle is very loose, or another motion's. In r²SCAN+rVV10 its products lie 0.30 eV above that top, which can matter more to its rate. The bound molecule has a bond far longer than in the gas (W–F, by 23%), so it's only loosely called whole.", "r²SCAN+rVV10": 0.93, "rev-vdW-DF2": 0.73, "optB88-vdW": 0.72}, {"member": "bare Co(0001)", "note": "WF₆ → WF₅* + F*. One of its bonds parts where no saddle was located, so its saddle is that of another stage.", "r²SCAN+rVV10": 0.09, "rev-vdW-DF2": 0.03, "optB88-vdW": 0.03}, {"member": "bare Ru(0001)", "note": "WF₆ → WF₅* + F*. One of its bonds parts where no saddle was located, so its saddle is that of another stage.", "r²SCAN+rVV10": 0.03, "rev-vdW-DF2": 0.08, "optB88-vdW": 0.09}, {"member": "bare TiN(100)", "note": "WF₆ → WF₅* + F*.", "r²SCAN+rVV10": 0.54, "rev-vdW-DF2": 0.58, "optB88-vdW": 0.54}, {"member": "bare W(110)", "note": "WF₆ → WF₅* + F*. The search for poses also met a reacted state (WF₆ → WF₄* + F* + F*) at about -4.1 eV in r²SCAN+rVV10, below the bound molecule and every product on the surface that is given. No path to it is given, so the molecule may be held more firmly than these values and rates suggest.", "r²SCAN+rVV10": 0.09, "rev-vdW-DF2": 0.08, "optB88-vdW": 0.1}, {"member": "methylated amorphous SiO₂ (a model of SiOCH), with 2.8 Si–CH₃ and 1.4 OH per nm²", "note": "O–H* + WF₆ → O–WF₅* + HF.", "r²SCAN+rVV10": 0.83, "rev-vdW-DF2": 0.91, "optB88-vdW": 0.99, "HSE06-D3(BJ)": 1.0, "ωB97M-V": 0.93}]}, {"quantity": "the fastest reaction's effective free-energy barrier G at 250 °C and 10 Pa, in eV, such that its rate for a site is (kT/h) exp(−G/kT)"}]}